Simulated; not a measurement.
{"material": "amorphous Al₆₁Li₂₀Sr₁₉ oxide", "family": "silicate glasses and oxynitrides", "design": {"base": "Al", "second": "Sr", "second_percent": 19, "third": "Li", "third_percent": 20, "fourth": null, "fourth_percent": 0, "nitrogen": 0}, "nominal_atomic_percent": {"Al": 27.66, "Li": 9.07, "O": 54.65, "Sr": 8.62}, "method": "One cell of this glass, which learned potentials quenched from the melt and DFT then relaxed. One cell's values scatter about the glass's. Springs kept the hot anions from pairing. So fast a quench leaves more disorder than a real glass has, and the composition may really crystallise or unmix. VASP then calculated the cells in r²SCAN+rVV10 at one k-point, without spin. A cell counts as relaxed if no force is over 0.15 eV/Å. A learned potential proposes how the ions follow a strain or a field, and directions in which it slides are pinned. That can leave one cell's modulus a fifth too high. The moduli are Voigt's averages, an upper bound. Neighbours are counted within 1.32 times the cation's usual distance to its three nearest anions, and their means are over the cations. The mean bond length averages each kind of bond's median. The formation energy is from the elements' crystals and molecules, whose runs had their own cutoff and k-meshes, with no correction. The electrons' responses are plain r²SCAN's. The spectrum is of independent electrons on a finer mesh, with the empty bands raised by HSE06's shift. Tauc's line is fitted where α is 30,000 to 200,000 per cm, and no gap is given where it ends well below the cells' lowest transitions. The index is at 633 nm, from ε∞ in a finite field, with that spectrum's dispersion.", "check_against_measurements": {"summary": "Against measurements on dense films and bulk glasses of oxides and oxynitrides, this method's mean error, and its root-mean-square error in a change, were: density 1% low and 5% (45 cases); Young's modulus 18% low and 21% (29 cases); index 1% high and 3% (34 cases); dielectric constant κ 3% low and 37% (76 cases); Tauc gap 13% low and 23% (31 cases, and 1 with no value). Over amorphous materials of all sorts, they were 1% high and 2% for 50 bond lengths, and 1% high and 13% for 53 coordination numbers. No formation energy or thermal conductivity was compared.", "properties": {"density": {"bar": "met", "least_change_taken_as_resolved": "12%"}, "Young's modulus": {"bar": "missed, with an error in a change of 21% (23% among films), against a bar of 11% and 64% for predicting no change", "least_change_taken_as_resolved": "26%"}, "refractive index": {"bar": "missed, with an error in a change of 4.1% among films, against a bar of 3.5% and 19% for predicting no change", "least_change_taken_as_resolved": "7%"}, "dielectric constant κ": {"bar": "missed, with an error in a change of 37% (45% among films), against a bar of 15% and 90% for predicting no change", "least_change_taken_as_resolved": "45%"}, "Tauc gap": {"bar": "missed, with an error in a change of 23%, against a bar of 9% and 39% for predicting no change", "least_change_taken_as_resolved": "26%"}, "mean bond length": {"bar": "missed, with an error in a change of 2.7% among films, against a bar of 2% and 22% for predicting no change", "least_change_taken_as_resolved": "4%"}, "mean coordination number": {"bar": "missed, with an error in a change of 13% (15% among films), against a bar of 10% and 69% for predicting no change", "least_change_taken_as_resolved": "17%"}}}, "atoms_in_the_cell": {"Al": 27, "Li": 9, "O": 54, "Sr": 9}, "density_g_per_cm3": 3.211, "youngs_modulus_gpa": 91.446, "mean_coordination": 4.622, "mean_bond_length_angstrom": 2.055, "formation_energy_ev_per_atom": -3.101, "static_dielectric_constant": 8.772, "refractive_index": 1.656, "tauc_gap_ev": 5.382, "bulk_modulus_gpa": 61.619, "shear_modulus_gpa": 36.501, "electronic_dielectric_constant": 2.695, "hse06_gap_between_levels_at_gamma_ev": 4.654, "failures": [], "structure_from_the_learned_potential": {"cubic_cell_side_angstrom": 10.801, "positions_angstrom": {"Al": [[4.255, 5.4, 3.992], [4.783, 0.963, 8.922], [7.107, 2.906, 7.764], [3.36, 7.829, 2.392], [8.47, 10.197, 0.851], [0.269, 10.24, 6.14], [9.625, 6.94, 6.632], [8.866, 4.821, 1.209], [1.708, 0.708, 9.747], [0.857, 3.847, 0.086], [9.695, 10.709, 3.617], [0.902, 1.909, 4.771], [2.419, 3.295, 2.713], [5.886, 3.23, 4.946], [9.455, 2.081, 10.068], [5.507, 8.836, 7.865], [7.287, 5.902, 8.416], [1.033, 8.404, 8.75], [9.417, 7.618, 9.747], [2.12, 5.503, 9.201], [4.367, 9.401, 5.04], [8.14, 9.599, 5.828], [7.061, 9.073, 3.177], [0.825, 6.747, 0.842], [3.55, 9.669, 10.478], [3.975, 1.709, 4.674], [3.464, 2.152, 0.311]], "Li": [[7.114, 5.464, 2.813], [2.753, 10.625, 6.978], [4.326, 4.718, 6.951], [3.515, 5.186, 1.374], [9.572, 4.573, 9.029], [10.11, 2.828, 2.405], [1.207, 4.985, 4.736], [4.92, 3.919, 9.331], [5.951, 0.611, 6.269]], "O": [[7.228, 2.924, 5.999], [4.969, 2.121, 10.251], [9.838, 10.094, 1.976], [9.405, 10.559, 6.549], [10.062, 7.85, 8.096], [1.249, 9.265, 7.17], [4.916, 9.93, 9.267], [5.936, 4.733, 4.063], [6.231, 7.316, 8.362], [0.627, 4.521, 9.134], [0.689, 3.452, 5.453], [5.877, 8.937, 4.406], [1.929, 9.675, 9.73], [3.794, 3.239, 1.611], [4.294, 3.066, 5.779], [3.392, 4.542, 8.558], [8.456, 6.161, 9.717], [2.429, 1.804, 3.741], [2.691, 4.705, 3.641], [1.956, 2.519, 10.292], [0.266, 7.763, 10.341], [8.499, 8.993, 10.336], [6.8, 9.72, 6.975], [3.197, 8.874, 3.833], [4.173, 6.041, 5.585], [9.791, 3.567, 0.172], [8.4, 5.708, 7.02], [2.117, 7.059, 8.484], [6.144, 1.421, 7.959], [6.367, 4.408, 8.311], [6.943, 9.809, 1.621], [0.973, 3.334, 1.811], [3.969, 8.551, 0.901], [10.775, 1.019, 9.54], [1.264, 0.878, 6.105], [8.349, 1.041, 0.175], [4.143, 0.244, 5.545], [8.636, 2.64, 8.603], [0.006, 6.292, 5.502], [8.756, 4.071, 2.823], [4.256, 8.697, 6.663], [7.115, 4.975, 0.974], [0.132, 9.711, 4.427], [10.109, 6.074, 1.376], [4.382, 6.433, 2.538], [3.007, 0.43, 0.486], [10.326, 1.515, 3.76], [8.65, 7.971, 5.604], [5.489, 1.955, 3.779], [1.947, 5.461, 0.247], [7.56, 7.401, 2.926], [3.063, 0.972, 8.504], [1.593, 7.652, 2.123], [8.105, 10.213, 4.152]], "Sr": [[2.283, 7.339, 6.084], [6.442, 6.84, 5.502], [1.595, 10.232, 2.424], [6.454, 7.389, 0.597], [1.824, 2.925, 7.586], [6.476, 2.641, 1.588], [9.21, 4.015, 5.179], [8.279, 10.778, 8.602], [9.971, 7.499, 3.444]]}}, "structure_relaxed_by_dft": {"cubic_cell_side_angstrom": 10.811, "positions_angstrom": {"Al": [[4.258, 5.415, 3.994], [4.795, 0.958, 8.928], [7.117, 2.898, 7.775], [3.358, 7.84, 2.39], [8.462, 10.207, 0.861], [0.27, 10.258, 6.15], [9.63, 6.962, 6.641], [8.883, 4.815, 1.216], [1.71, 0.701, 9.748], [0.864, 3.842, 0.074], [9.7, 10.715, 3.631], [0.91, 1.911, 4.773], [2.419, 3.31, 2.709], [5.891, 3.234, 4.956], [9.462, 2.072, 10.091], [5.504, 8.842, 7.869], [7.293, 5.906, 8.42], [1.031, 8.419, 8.761], [9.422, 7.631, 9.758], [2.121, 5.512, 9.208], [4.364, 9.412, 5.034], [8.149, 9.612, 5.839], [7.062, 9.091, 3.184], [0.82, 6.753, 0.838], [3.556, 9.672, 10.482], [3.978, 1.712, 4.675], [3.469, 2.149, 0.309]], "Li": [[7.127, 5.467, 2.82], [2.764, 10.62, 6.983], [4.361, 4.739, 6.975], [3.526, 5.2, 1.358], [9.58, 4.577, 9.052], [10.118, 2.826, 2.412], [1.205, 5.006, 4.742], [4.939, 3.925, 9.362], [5.96, 0.605, 6.264]], "O": [[7.234, 2.927, 6.011], [4.976, 2.118, 10.258], [9.822, 10.086, 1.993], [9.413, 10.583, 6.554], [10.059, 7.876, 8.106], [1.242, 9.279, 7.185], [4.92, 9.934, 9.269], [5.934, 4.739, 4.073], [6.225, 7.315, 8.359], [0.639, 4.51, 9.133], [0.701, 3.458, 5.457], [5.875, 8.94, 4.406], [1.935, 9.678, 9.738], [3.795, 3.246, 1.606], [4.298, 3.067, 5.789], [3.41, 4.556, 8.581], [8.461, 6.173, 9.72], [2.433, 1.826, 3.743], [2.694, 4.722, 3.638], [1.958, 2.509, 10.3], [0.263, 7.772, 10.348], [8.5, 8.997, 10.362], [6.804, 9.717, 6.981], [3.192, 8.884, 3.828], [4.179, 6.057, 5.591], [9.806, 3.57, 0.167], [8.403, 5.726, 7.019], [2.103, 7.063, 8.484], [6.159, 1.411, 7.968], [6.381, 4.406, 8.312], [6.934, 9.827, 1.628], [0.974, 3.339, 1.802], [3.972, 8.54, 0.887], [10.779, 0.991, 9.592], [1.274, 0.88, 6.106], [8.352, 1.043, 0.193], [4.147, 0.246, 5.54], [8.641, 2.623, 8.621], [0.009, 6.309, 5.515], [8.768, 4.079, 2.837], [4.25, 8.719, 6.666], [7.132, 4.969, 0.971], [0.129, 9.721, 4.438], [10.114, 6.079, 1.371], [4.389, 6.447, 2.544], [3.023, 0.423, 0.478], [10.342, 1.51, 3.764], [8.66, 7.985, 5.603], [5.496, 1.964, 3.784], [1.939, 5.469, 0.242], [7.571, 7.419, 2.919], [3.071, 0.966, 8.512], [1.591, 7.662, 2.116], [8.106, 10.226, 4.165]], "Sr": [[2.286, 7.355, 6.094], [6.452, 6.853, 5.502], [1.567, 10.239, 2.388], [6.461, 7.392, 0.612], [1.876, 2.935, 7.574], [6.47, 2.636, 1.588], [9.23, 4.011, 5.205], [8.292, 10.774, 8.619], [9.985, 7.507, 3.446]]}}, "run_times": ["melt and quench on the learned potential PET-MAD-S 1.6 (with VASP's single points, to correct its pressure), 6 runs (97 to 104 atoms): 2,669 to 3,141 s each on 4 vCPUs (Intel Xeon).", "r²SCAN+rVV10 relaxation in VASP, 6 runs (97 to 104 atoms): 195 to 380 s each on 16 vCPUs (AMD EPYC, Intel Xeon).", "r²SCAN response to a field in VASP, 4 runs (97 to 99 atoms): 682 to 5,268 s each on 16 vCPUs (AMD EPYC, Intel Xeon).", "r²SCAN+rVV10 force constants in VASP, 4 runs (97 to 99 atoms): 382 to 772 s each on 16 vCPUs (AMD EPYC, Intel Xeon).", "r²SCAN+rVV10 elastic constants in VASP, 6 runs (97 to 104 atoms): 715 to 1,340 s each on 16 vCPUs (AMD EPYC, Intel Xeon).", "HSE06 levels in VASP, 4 runs (97 to 99 atoms): 80 to 174 s each on 16 vCPUs (AMD EPYC, Intel Xeon).", "r²SCAN optical spectrum in VASP, 4 runs (97 to 99 atoms): 403 to 483 s each on 16 vCPUs (AMD EPYC, Intel Xeon)."]}